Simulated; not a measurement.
{"formula": "BaB2Se4", "space_group": "I4/m", "property": "relaxed structure and formation energy", "method": {"name": "r²SCAN", "program": "dft", "known_error": "On compounds other than oxides and halides in our tests, it missed measured formation enthalpies by 0.06 eV per atom and volumes by 1.6% on average. Its competing phases and elements may have used any of our builds. Put on one zero, their energies agreed within 0.13 meV per atom in nine of ten, but about one magnetic run in fifty ended in another state."}, "notes": ["A learned potential took the relaxation's first steps, and DFT finished it. No distortion of lower symmetry was looked for, except any that an order of spins or orbitals brings, so the crystal may be unstable against one.", "The hull is built from a list of measured and predicted phases of these elements, in the same method. Most of those were relaxed by a learned potential and then loosely by DFT, which in a few left the potential's cell as it was.", "The formation energy is relative to bcc Ba, α-rhombohedral B and trigonal Se.", "The gap in r²SCAN is typically 20 to 30% too narrow, by our tests."], "values": {"formation_energy_eV_per_atom": -0.814, "energy_above_hull_meV_per_atom": 56, "cohesive_energy_eV_per_atom": 4.32, "band_gap_eV": 2.61, "gap_is_direct": false, "least_direct_gap_eV": 2.69, "density_g_per_cm3": 4.68, "volume_Å3_per_atom": 24.07, "magnetic_order": "none", "dimensions_of_bonding": 3, "is_polar": false, "nearest_neighbours_Å": {"B–Se": 2.07, "Ba–Se": 3.33}, "neighbours": {"Ba": "12 Se (4 at 3.33 and 8 at 3.89 Å) [BaSe₁₂ cuboctahedron]", "B": "4 Se at 2.07 Å", "Se": "2 B at 2.07 Å (82° apart) and 3 Ba (1 at 3.33 and 2 at 3.89 Å)"}, "shortest_distances_of_other_pairs_Å": {"Ba–B": 4.17}, "lowest_mixture_of_other_formulas": [{"formula": "Ba7B4Se13", "space_group": "C2/c", "share_of_atoms": 0.381, "formation_energy_eV_per_atom": -1.534, "structure_is_from": "the Materials Project"}, {"formula": "BSe", "space_group": "C2/m", "share_of_atoms": 0.318, "formation_energy_eV_per_atom": -0.238, "structure_is_from": "our own calculations"}, {"formula": "Ba2B4Se13", "space_group": "P2_1/c", "share_of_atoms": 0.302, "formation_energy_eV_per_atom": -0.669, "structure_is_from": "the Materials Project"}], "energy_above_that_mixture_meV_per_atom": 48}, "structure": {"cell": {"a": 7.888, "c": 5.415}, "sites": [["Ba", "2a", 0, 0, 0], ["B", "4d", 0, 0.5, 0.25], ["Se", "8h", 0.1647, 0.3882, 0]], "relaxed_in": "r²SCAN", "before_relaxation": {"source": "a calculated one from the Alexandria database", "space_group": "I4/m", "cell": {"a": 7.98, "c": 5.465}, "sites": [["Ba", "2a", 0, 0, 0], ["B", "4d", 0, 0.5, 0.25], ["Se", "8h", 0.1619, 0.3877, 0]]}}, "notes_on_the_results": {"notes": ["Through its 12 Se, Ba shares faces with 2 Ba, edges with 8 Ba and 8 B, and corners with 8 B. Through its 4 Se, B shares edges with 4 Ba and 2 B, and corners with 4 Ba.", "The crystal lies 56 meV per atom above another structure of this formula, one built by analogy with a form of BaB₂S₄, in space group Cc. That structure has a formation energy of −0.870 eV per atom and 25.0 Å³ per atom, and is listed with 14 atoms in its primitive cell. On its own mesh of k-points, that structure's gap is 2.6 eV in r²SCAN.", "No moments survive from a start with parallel spins.", "The band gap is indirect, from a point near k = (0.34, 0.57, 0) to a point near k = (0.42, 0.5, 0.2). At their nearest, the two edges' k-points lie 0.25 Å⁻¹ apart. The least direct gap lies at a point near k = (0.37, 0.61, 0.03). Here k is in the reciprocal axes of the conventional cell."]}, "run_times": {"relaxation_and_ground_state": ["The learned potential PET-MAD, first guess at the structure, which DFT may not use (7 atoms): 10 s on 4 vCPUs (AMD EPYC).", "r²SCAN single point, 2 runs (7 atoms): 7 s (256 k-points) and 8 s (48 k-points, spin-polarised) on 4 vCPUs (AMD EPYC).", "r²SCAN relaxation (7 atoms, 48 k-points, 4 steps): 9 s on 4 vCPUs (AMD EPYC).", "r²SCAN single point with band energies, 3 runs (7 atoms, 48 k-points): from 8 s (bands at 43 k-points) to 10 s (bands at 63 k-points) on 4 vCPUs (AMD EPYC), summing to 26 s.", "Together these used 4.0 vCPU-minutes."]}}